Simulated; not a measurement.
{"formula": "LaScSi", "space_group": "I4/mmm", "property": "vacancy", "of": {"defect": "Sc vacancy", "charge": 0}, "method": {"name": "r²SCAN supercell, relaxed in a fixed cell", "program": "dft", "known_error": "In 25 pure metals the vacancy's energy was 0.3 eV from the measured one on average and up to 1.1 eV off; no alloy or metallic compound was checked, and of magnetic compounds only two oxides, whose O vacancies were 0.3 and 0.9 eV too high."}, "notes": ["It is in a ferromagnetic supercell of 54 atoms that repeats every 12.3 Å.", "In the compound the chemical potential of Sc is at most its element's, and wherever it is lower, the vacancy costs less by as much.", "The remaining notes are on the crystal's structure and ground state.", "r²SCAN can give a metal moments that are too large, or that the real one lacks, and can choose the wrong order."], "caution": "Some of these results are doubtful; see the notes after them.", "structure": {"cell": {"a": 4.352, "c": 16.28}, "sites": [["La", "4e", 0, 0, 0.177], ["Sc", "4c", 0, 0.5, 0], ["Si", "4e", 0, 0, 0.3826]], "relaxed_in": "r²SCAN", "starting_structure": "a calculated one from the Materials Project"}, "values": {"formation_energy_with_its_atom_put_in_its_element_eV": 1.56, "the_same_with_no_atom_moved_eV": 2.37, "element_as": "hcp Sc (space group P6_3/mmc, ferromagnetic in r²SCAN, unlike the real metal; the moments lower that metal by about 40 meV per Sc atom)", "change_of_net_moment_muB": -3.2}, "ground_state": {"method": "r²SCAN", "program": "dft", "energy_above_hull_meV_per_atom": 0, "magnetic_order": "ferromagnetic"}, "notes_on_the_results": {"notes": ["Relaxing moves the nearest atoms: 4 Si by 0.17 Å outwards; 4 Sc by 0.35 Å inwards.", "One Sc lies 8.1 Å away, about as far as the supercell reaches, yet its bond to one Sc, which is 6.2 Å from the defect, goes from 3.08 to 3.21 Å. So the distortion may be that of the defect and its copies together, and a lone one's may differ. A learned potential (PET-OMat) gave DFT its first guess, and found no other low minimum by pushing the atoms around this vacancy. From the undistorted crystal, DFT reached the same energy."]}, "run_times": {"this_property": ["The learned potential PET-OMat, relaxations of a supercell with a vacancy (53 atoms, 1 defect position): 29 s on 16 vCPUs (AMD EPYC).", "r²SCAN relaxation in a fixed cell, 3 runs (16 k-points, spin-polarised): from 72 s (54 atoms, 4 steps) to 2.1 min (53 atoms, 6 steps) on 16 vCPUs (AMD EPYC), summing to 4.5 min.", "r²SCAN single point, 3 runs (spin-polarised): from 11 s (6 atoms, 1,125 k-points) to 3.2 min (53 atoms, 5×5×5 k-mesh) on 16 vCPUs (AMD EPYC), summing to 4.5 min.", "r²SCAN single point (6 atoms, 144 k-points, spin-polarised): 13 s on 4 vCPUs (AMD EPYC).", "Together these used 2.5 vCPU-hours.", "Its runs, timed or not, include those on the perfect crystal, but not any shared ones behind its element's energy."]}}